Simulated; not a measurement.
{"material": "amorphous B₃₆Ge₃₄Si₃₀ oxide", "family": "silicate glasses and oxynitrides", "design": {"base": "Si", "second": "B", "second_percent": 36, "third": "Ge", "third_percent": 34, "fourth": null, "fourth_percent": 0, "nitrogen": 0}, "nominal_atomic_percent": {"B": 12.77, "Ge": 12.06, "O": 64.54, "Si": 10.64}, "method": "One cell of this glass, which learned potentials quenched from the melt and DFT then relaxed. One cell's values scatter about the glass's. Springs kept the hot anions from pairing. So fast a quench leaves more disorder than a real glass has, and the composition may really crystallise or unmix. VASP then calculated the cells in r²SCAN+rVV10 at one k-point, without spin. A learned potential proposes how the ions follow a strain or a field, and directions in which it slides are pinned. That can leave one cell's modulus a fifth too high. The moduli are Voigt's averages, an upper bound. Neighbours are counted within 1.32 times the cation's usual distance to its three nearest anions, and their means are over the cations. The mean bond length averages each kind of bond's median. The formation energy is from the elements' crystals and molecules, with no correction. The electrons' responses are plain r²SCAN's. The spectrum is of independent electrons on a finer mesh, with the empty bands raised by HSE06's shift. Tauc's line is fitted where α is 30,000 to 200,000 per cm, and no gap is given where it ends well below the cells' lowest transitions. The index is at 633 nm, from ε∞ in a finite field, with that spectrum's dispersion.", "check_against_measurements": {"summary": "Against measurements on dense films and bulk glasses of oxides and oxynitrides, this method's mean error, and its root-mean-square error in a change, were: density 1% low and 5% (45 cases); Young's modulus 18% low and 21% (29 cases); index 1% high and 3% (34 cases); dielectric constant κ 3% low and 37% (76 cases); Tauc gap 13% low and 23% (31 cases, and 1 with no value). Over amorphous materials of all sorts, they were 1% high and 2% for 50 bond lengths, and 1% high and 13% for 53 coordination numbers. No formation energy or thermal conductivity was compared.", "properties": {"density": {"bar": "met", "least_change_taken_as_resolved": "12%"}, "Young's modulus": {"bar": "missed, with an error in a change of 21% (23% among films), against a bar of 11% and 64% for predicting no change", "least_change_taken_as_resolved": "26%"}, "refractive index": {"bar": "missed, with an error in a change of 4.1% among films, against a bar of 3.5% and 19% for predicting no change", "least_change_taken_as_resolved": "7%"}, "dielectric constant κ": {"bar": "missed, with an error in a change of 37% (45% among films), against a bar of 15% and 90% for predicting no change", "least_change_taken_as_resolved": "57%"}, "Tauc gap": {"bar": "missed, with an error in a change of 23%, against a bar of 9% and 39% for predicting no change", "least_change_taken_as_resolved": "26%"}, "mean bond length": {"bar": "missed, with an error in a change of 2.7% among films, against a bar of 2% and 22% for predicting no change", "least_change_taken_as_resolved": "4%"}, "mean coordination number": {"bar": "missed, with an error in a change of 13% (15% among films), against a bar of 10% and 69% for predicting no change", "least_change_taken_as_resolved": "17%"}}}, "atoms_in_the_cell": {"B": 12, "Ge": 12, "O": 64, "Si": 11}, "density_g_per_cm3": 2.83, "youngs_modulus_gpa": 47.31, "mean_coordination": 3.714, "mean_bond_length_angstrom": 1.599, "formation_energy_ev_per_atom": -2.379, "static_dielectric_constant": 4.821, "refractive_index": 1.551, "tauc_gap_ev": 5.581, "bulk_modulus_gpa": 29.321, "shear_modulus_gpa": 19.215, "electronic_dielectric_constant": 2.372, "hse06_gap_between_levels_at_gamma_ev": 5.413, "failures": [], "structure_from_the_learned_potential": {"cubic_cell_side_angstrom": 11.138, "positions_angstrom": {"B": [[8.628, 10.309, 2.62], [8.496, 3.644, 1.133], [1.75, 0.037, 7.414], [1.505, 2.315, 6.306], [3.152, 9.436, 6.385], [4.902, 5.971, 7.798], [6.778, 10.297, 9.68], [9.132, 0.056, 9.572], [1.895, 5.373, 9.048], [10.935, 9.896, 8.331], [5.894, 7.091, 3.023], [10.322, 2.189, 6.21]], "Ge": [[3.616, 11.132, 1.147], [1.616, 8.859, 1.975], [8.393, 2.652, 9.73], [3.993, 3.672, 9.252], [2.163, 5.775, 0.817], [4.321, 5.672, 4.912], [10.187, 1.176, 3.633], [3.169, 3.159, 1.158], [0.106, 3.523, 1.967], [5.13, 0.147, 5.55], [4.459, 8.177, 0.833], [10.541, 5.741, 4.349]], "O": [[7.048, 6.812, 2.363], [1.315, 8.377, 3.586], [9.068, 4.203, 9.28], [7.655, 4.886, 7.225], [9.848, 3.781, 0.961], [9.608, 4.913, 5.506], [0.122, 8.622, 7.942], [5.691, 6.501, 4.232], [5.975, 0.798, 6.904], [0.221, 4.544, 3.377], [5.384, 7.21, 8.162], [5.022, 0.102, 2.137], [3.11, 2.518, 2.8], [9.606, 6.479, 7.977], [2.686, 10.179, 7.431], [6.777, 8.94, 9.63], [4.365, 2.123, 8.544], [5.709, 11.062, 9.308], [2.431, 8.348, 5.993], [9.812, 10.107, 9.093], [5.058, 4.944, 8.688], [0.165, 8.822, 1.024], [3.093, 1.445, 0.408], [9.583, 1.356, 9.532], [2.303, 10.428, 2.087], [3.365, 4.99, 1.762], [0.512, 10.998, 7.957], [6.974, 2.29, 8.794], [0.277, 2.761, 6.768], [7.262, 3.847, 4.866], [2.733, 7.646, 1.129], [9.852, 10.691, 3.107], [0.51, 6.66, 5.321], [0.528, 6.245, 1.266], [2.11, 1.21, 6.83], [9.045, 2.627, 6.484], [7.85, 4.159, 2.235], [4.433, 3.987, 4.551], [1.055, 6.064, 8.222], [0.228, 1.869, 2.546], [6.295, 2.164, 3.03], [4.095, 1.33, 4.846], [9.205, 7.148, 0.95], [7.709, 0.091, 2.185], [6.385, 10.979, 4.377], [1.435, 3.746, 0.804], [10.845, 7.266, 10.097], [4.228, 5.826, 6.631], [7.777, 2.949, 0.214], [4.249, 3.649, 10.963], [2.107, 2.974, 5.274], [4.147, 9.749, 0.149], [10.586, 1.136, 5.325], [2.324, 5.957, 10.225], [4.31, 9.75, 5.732], [2.882, 6.373, 4.245], [7.892, 10.977, 10.11], [8.854, 2.263, 3.582], [2.39, 4.15, 8.669], [7.468, 6.368, 9.495], [9.49, 6.851, 3.535], [8.314, 9.005, 2.573], [4.989, 7.986, 2.484], [5.295, 7.166, 10.854]], "Si": [[1.827, 7.449, 4.809], [10.987, 7.12, 8.507], [3.447, 2.719, 4.367], [8.373, 4.053, 6.033], [8.436, 5.498, 8.524], [8.527, 7.425, 2.391], [6.332, 0.543, 2.912], [7.511, 3.134, 3.442], [6.238, 7.422, 9.534], [10.736, 7.367, 0.524], [5.753, 1.3, 8.425]]}}, "structure_relaxed_by_dft": {"cubic_cell_side_angstrom": 11.105, "positions_angstrom": {"B": [[8.622, 10.275, 2.601], [8.472, 3.651, 1.135], [1.764, 0.05, 7.397], [1.505, 2.335, 6.302], [3.164, 9.405, 6.374], [4.888, 5.965, 7.773], [6.76, 10.266, 9.677], [9.122, 0.056, 9.561], [1.893, 5.35, 9.006], [10.908, 9.863, 8.297], [5.854, 7.085, 3.021], [10.289, 2.193, 6.216]], "Ge": [[3.599, 11.103, 1.132], [1.587, 8.832, 1.981], [8.374, 2.647, 9.711], [3.995, 3.657, 9.209], [2.151, 5.744, 0.804], [4.288, 5.655, 4.897], [10.165, 1.18, 3.629], [3.186, 3.157, 1.153], [0.113, 3.52, 1.959], [5.141, 0.137, 5.522], [4.423, 8.154, 0.834], [10.503, 5.717, 4.339]], "O": [[7.001, 6.803, 2.352], [1.277, 8.358, 3.596], [9.055, 4.197, 9.258], [7.615, 4.873, 7.211], [9.826, 3.78, 0.946], [9.567, 4.86, 5.473], [0.12, 8.593, 7.887], [5.658, 6.493, 4.233], [5.994, 0.786, 6.873], [0.248, 4.529, 3.378], [5.37, 7.204, 8.144], [5.02, 0.079, 2.109], [3.111, 2.498, 2.789], [9.565, 6.467, 7.939], [2.713, 10.165, 7.419], [6.752, 8.91, 9.66], [4.354, 2.109, 8.491], [5.696, 11.029, 9.281], [2.43, 8.323, 5.987], [9.802, 10.069, 9.087], [5.061, 4.932, 8.658], [0.13, 8.788, 1.034], [3.08, 1.453, 0.396], [9.573, 1.358, 9.514], [2.293, 10.398, 2.089], [3.376, 4.982, 1.755], [0.517, 10.964, 7.917], [6.958, 2.294, 8.765], [0.275, 2.777, 6.769], [7.212, 3.816, 4.868], [2.701, 7.616, 1.133], [9.835, 10.653, 3.123], [0.484, 6.641, 5.334], [0.512, 6.212, 1.263], [2.117, 1.23, 6.824], [9.003, 2.606, 6.499], [7.838, 4.176, 2.243], [4.432, 3.971, 4.54], [1.051, 6.04, 8.179], [0.234, 1.857, 2.522], [6.275, 2.164, 2.991], [4.087, 1.316, 4.839], [9.156, 7.092, 0.929], [7.714, 0.102, 2.152], [6.394, 10.951, 4.342], [1.444, 3.746, 0.792], [10.82, 7.244, 10.055], [4.198, 5.819, 6.615], [7.746, 2.943, 0.224], [4.27, 3.632, 10.918], [2.101, 2.985, 5.259], [4.108, 9.716, 0.123], [10.564, 1.148, 5.322], [2.326, 5.94, 10.181], [4.321, 9.707, 5.703], [2.846, 6.349, 4.23], [7.877, 10.955, 10.097], [8.837, 2.276, 3.571], [2.391, 4.126, 8.627], [7.444, 6.346, 9.483], [9.45, 6.821, 3.52], [8.302, 8.974, 2.538], [4.952, 7.993, 2.491], [5.258, 7.121, 10.836]], "Si": [[1.801, 7.428, 4.815], [10.953, 7.096, 8.463], [3.44, 2.707, 4.357], [8.327, 4.024, 6.028], [8.405, 5.485, 8.504], [8.488, 7.391, 2.37], [6.33, 0.543, 2.874], [7.482, 3.134, 3.433], [6.212, 7.396, 9.53], [10.687, 7.331, 0.515], [5.746, 1.293, 8.39]]}}, "run_times": ["melt and quench on the learned potential PET-MAD-S 1.6 (with VASP's single points, to correct its pressure), 6 runs (96 to 104 atoms): 3,520 to 12,433 s each on 4 vCPUs (Intel Xeon).", "r²SCAN+rVV10 relaxation in VASP, 6 runs (96 to 104 atoms): 685 to 949 s each on 16 vCPUs (AMD EPYC).", "r²SCAN response to a field in VASP, 4 runs (96 to 101 atoms): 1,964 to 2,367 s each on 16 vCPUs (AMD EPYC).", "r²SCAN response to a field in VASP (again, by damped steps, as the Born charges had missed their sum rule), 2 runs (99 to 101 atoms): 1,619 to 2,868 s each on 16 vCPUs (AMD EPYC, Intel Xeon).", "r²SCAN+rVV10 force constants in VASP, 4 runs (96 to 101 atoms): 985 to 2,125 s each on 16 vCPUs (AMD EPYC, Intel Xeon).", "r²SCAN+rVV10 elastic constants in VASP, 6 runs (96 to 104 atoms): 1,747 to 3,915 s each on 16 vCPUs (AMD EPYC).", "HSE06 levels in VASP, 4 runs (96 to 101 atoms): 226 to 349 s each on 16 vCPUs (AMD EPYC).", "r²SCAN optical spectrum in VASP, 4 runs (96 to 101 atoms): 494 to 991 s each on 16 vCPUs (AMD EPYC)."]}